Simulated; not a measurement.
{"formula": "Ag2ScInO4", "space_group": "P-3m1", "property": "point defect", "of": {"defect": "Sc on In's site"}, "method": {"name": "HSE06 supercell at one k-point, with the atoms held where r²SCAN left them after a search in PBEsol, and corrected for its size", "program": "VASP 6.6.1, with our DFT code for the band gap and the permittivities, and pydefect 0.10.1 for the correction"}, "notes": ["Charges from +2 to −2 were calculated, in a supercell of 72 atoms whose images lie 9.7 Å apart. There, at one mean-value k-point, away from Γ, VASP relaxed 14 defect structures with PBEsol, and then, with r²SCAN, the best at each charge that the defect held. A relaxation stops, often at its first step in the second functional, once it is predicted to gain under 4 meV more in the first or 8 meV in the second, and that gain is counted. One that runs out of steps may have up to 50 meV left. The size correction (after Kumagai and Oba) uses a static permittivity of 7.9 to 11.8 by axis.", "VASP then ran HSE06 on one of the defect's structures and on the perfect cell, with the atoms held. Those are the states that were stable in r²SCAN or might become so, with any other spin that lay lowest in PBEsol but that neither of the two could hold, and the hybrid hasn't tested any other charge. The valence-band top is the perfect cell's highest level, moved by r²SCAN's step from its k-point to the true top, and the gap of 2.2 eV is HSE06's by our DFT code.", "Where Sc has a partly filled d or f shell, its levels are less sure, since its structures and spins come from semilocal functionals, and a hybrid too can misplace such a shell.", "An electron that might trap itself beside it wasn't sought. Only the nearest neighbours are listed, so longer bonds may be left out.", "The remaining notes are on the crystal's structure and ground state.", "r²SCAN puts Cu's and Ag's filled d levels too high, so such a compound's gap is typically 0.8 to 1.5 eV too narrow, and can close."], "values": {"host_band_gap_eV": 2.18, "stable_charges": [0], "transition_levels": []}, "structure": {"cell": {"a": 3.243, "c": 12.524}, "sites": [["Ag", "2d", "1/3", "2/3", 0.246], ["Sc", "1a", 0, 0, 0], ["In", "1b", 0, 0, 0.5], ["O", "2d", "1/3", "2/3", 0.0805], ["O", "2d", "1/3", "2/3", 0.4126]], "relaxed_in": "r²SCAN", "starting_structure": "a calculated one from the Open Quantum Materials Database"}, "ground_state": {"method": "r²SCAN", "program": "our DFT code", "energy_above_hull_meV_per_atom": 3, "magnetic_order": "none"}, "notes_on_the_results": {"notes": ["The defect is neutral at every Fermi level, with no level found in the gap. No positive state was found to be stable in the gap. No negative state was found to be stable in the gap.", "Counting from the valence-band top, the study from r²SCAN's energies, in the same gap, has no level in the gap.", "At a charge of 0, it has 6 O at 2.13 Å, where In had 6 O at 2.17 Å."], "on_the_method": {"known_error": "This sort of defect wasn't checked systematically, but donors' levels deeper than 0.1 eV were 0.3 eV from measured ones on average, and anion vacancies' 0.5 eV."}}, "run_times": {"this_property": ["Our DFT code, r²SCAN single point (8 atoms, 98 k-points): 7 s on 4 vCPUs (Intel Xeon).", "Our DFT code, HSE06 single point with band energies (8 atoms, 225 k-points, bands at 2 k-points): 63 s on 16 vCPUs (AMD EPYC).", "Our DFT code, r²SCAN single point with band energies (8 atoms, 225 k-points, bands at 4 k-points): 7 s on 4 vCPUs (Intel Xeon).", "Our DFT code, r²SCAN DFPT Γ-point phonons, permittivity and Born charges with their ground state (8 atoms, 225 k-points, further k-points of its own for the field's response): 25 s on 16 vCPUs (AMD EPYC).", "pydefect, finite-size charge corrections, 11 runs: 2 to 3 s each on 4 vCPUs (Intel Xeon), summing to 23 s.", "Its runs, timed or not, include those on the perfect crystal, and the semilocal search for the defect's structures."]}}